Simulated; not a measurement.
{"material": "HfNBr on MoS₂", "family": "stacked monolayers of unlike semiconductors", "design": {"first": "MoS2", "second": "HfNBr"}, "what": "The band offsets of one monolayer on another. The barrier for an electron is the second sheet's conduction edge less the first's, and for a hole the first's valence edge less the second's. Where a sheet's two faces are of different elements, the one named last faces the other sheet. A polar sheet's free structure may be given either way up. No sheet's stability was tested. Structures are Cartesian, in Å.", "method": "Each free sheet is relaxed in r²SCAN+rVV10 within its structure type, after a rough relaxation in PBEsol. Its band edges against the vacuum are HSE06's, with r²SCAN's shift by spin–orbit coupling. A slightly strained common cell, relaxed in r²SCAN+rVV10, adds the dipole that joining makes. It stands for a twisted or incommensurate stack, on which the spacing and binding depend. The sheets' mixing of states and screening of each other are left out, as are excitons, and an alloy is one ordered cell. All is in VASP, without spin polarisation.", "check_against_measurements": {"summary": "No barrier for electrons was scored against a measurement in this family. Five between dichalcogenides of Mo, W or Pt were missed by 0.07 eV on average (Baranowski 2017, Li 2021, Catanzaro 2023, Zhao 2024, Zhang 2025). The one that was found for another sheet, from MoS₂ into BN, is converted from two measurements for holes that disagree (Xing 2020, Huberich 2026), and the calculation is 1.3 eV under their mean. The barrier for holes failed its check, mostly through doubtful measurements that it missed by up to 2.8 eV, as from WSe₂ into SnS₂ (Zribi 2019). It was 0.4 to 0.5 eV too small into BN from three dichalcogenides (Ulstrup 2019, Sushko 2020, Magorrian 2022), and 0.4 too large from MoSe₂ into PbI₂ (Xiao 2020). From WS₂ into GaS it is 0.97 eV, against 0.58 for stoichiometric GaS and 0.92 for a sulphur-poor film (Lu 2021). The least change below is a guess from those misses. No binding energy was checked.", "properties": {"barrier for electrons": {"bar": "unchecked", "least_change_taken_as_resolved": "0.6 eV"}}, "failed": {"barrier for holes": "an error in a change of 1.12 eV, against a bar of 0.35 and 1.07 for predicting no change, mostly through three doubtful measurements among nine"}}, "caution": "Some of these results are doubtful; see the notes after them.", "first": {"name": "MoS2", "formula": "MoS2", "structure_type": "trigonal prisms, like MoS₂", "edges_against_the_facing_vacuum_eV": {"r2SCAN": {"valence": -6.111, "conduction": -4.344}, "HSE06": {"valence": -6.361, "conduction": -4.207}, "HSE06_with_spin_orbit_shift": {"valence": -6.286, "conduction": -4.212}}, "edges_in_this_cell's_zone": ["K", "K"], "gap_eV": 2.074, "least_direct_gap_eV": 2.074, "vacuum_rise_from_far_to_facing_side_eV": 0.0, "before_relaxing": {"symbols": ["S", "Mo", "S"], "cell": [[3.1571, 0.0, 0.0], [-1.57855, 2.734129, 0.0], [0.0, 0.0, 17.153204]], "positions": [[-0.0, 1.822753, 7.0], [0.0, 0.0, 8.576602], [-0.0, 1.822753, 10.153204]]}, "relaxed": {"symbols": ["S", "Mo", "S"], "cell": [[3.174149, 0.0, 0.0], [-1.587075, 2.748894, 0.0], [0.0, 0.0, 17.111484]], "positions": [[-0.0, 1.832596, 7.0], [-0.0, 0.0, 8.555742], [-0.0, 1.832596, 10.111484]]}}, "second": {"name": "HfNBr", "formula": "HfNBr", "structure_type": "like β-ZrNCl", "edges_against_the_facing_vacuum_eV": {"r2SCAN": {"valence": -6.532, "conduction": -4.19}, "HSE06": {"valence": -6.974, "conduction": -3.95}, "HSE06_with_spin_orbit_shift": {"valence": -6.949, "conduction": -3.977}}, "edges_in_this_cell's_zone": ["0.17 Å⁻¹ from Γ", "K"], "gap_eV": 2.972, "least_direct_gap_eV": 3.448, "vacuum_rise_from_far_to_facing_side_eV": 0.0, "before_relaxing": {"symbols": ["Br", "Hf", "N", "N", "Hf", "Br"], "cell": [[3.62, 0.0, 0.0], [-1.81, 3.135012, 0.0], [0.0, 0.0, 20.620879]], "positions": [[1.81, 1.045004, 7.0], [0.0, 0.0, 9.010439], [-0.0, 2.090008, 9.460439], [0.0, 0.0, 11.160439], [-0.0, 2.090008, 11.610439], [1.81, 1.045004, 13.620879]]}, "relaxed": {"symbols": ["Br", "Hf", "N", "N", "Hf", "Br"], "cell": [[3.603052, 0.0, 0.0], [-1.801526, 3.120334, 0.0], [0.0, 0.0, 20.526347]], "positions": [[1.801526, 1.040111, 7.0], [0.0, -0.0, 8.972012], [0.0, 2.080223, 9.402258], [0.0, -0.0, 11.124088], [0.0, 2.080223, 11.554334], [1.801526, 1.040111, 13.526347]]}}, "alignment": "type I, with both carriers lowest in MoS₂", "barriers_from_first_into_second_eV": {"electron": 0.149, "hole": 0.749}, "stack": {"principal_strains": [[-0.0084, -0.0084], [0.0087, 0.0087]], "spacing_A": 3.478, "rigid_binding_meV_per_A2": 15.77, "rise_of_second_sheet_by_the_dipole_eV": -0.086, "before_relaxing": {"symbols": ["S", "Mo", "S", "S", "Mo", "S", "S", "Mo", "S", "S", "Mo", "S", "Br", "Hf", "N", "N", "Hf", "Br", "Br", "Hf", "N", "N", "Hf", "Br", "Br", "Hf", "N", "N", "Hf", "Br"], "cell": [[6.294713, 0.0, 0.0], [-3.147358, 5.451382, 0.0], [0.0, 0.0, 27.012831]], "positions": [[0.0, 1.817127, 7.0], [0.0, 0.0, 8.555742], [0.0, 1.817127, 10.111484], [-1.573679, 4.542818, 7.0], [-1.573679, 2.725691, 8.555742], [-1.573679, 4.542818, 10.111484], [3.147357, 1.817127, 7.0], [3.147357, 0.0, 8.555742], [3.147357, 1.817127, 10.111484], [1.573678, 4.542818, 7.0], [1.573678, 2.725691, 8.555742], [1.573678, 4.542818, 10.111484], [1.359119, 1.987128, 20.012831], [3.457356, 1.987127, 18.040819], [2.408238, 0.17, 17.610573], [3.457356, 1.987127, 15.888743], [2.408238, 0.17, 15.458497], [1.359119, 1.987128, 13.486484], [-1.788238, 3.804255, 20.012831], [0.309999, 3.804255, 18.040819], [-0.739119, 1.987127, 17.610573], [0.309999, 3.804255, 15.888743], [-0.739119, 1.987127, 15.458497], [-1.788238, 3.804255, 13.486484], [4.506476, 0.17, 20.012831], [0.31, 0.17, 18.040819], [2.408237, 3.804254, 17.610573], [0.31, 0.17, 15.888743], [2.408237, 3.804254, 15.458497], [4.506476, 0.17, 13.486484]]}, "relaxed": {"symbols": ["S", "Mo", "S", "S", "Mo", "S", "S", "Mo", "S", "S", "Mo", "S", "Br", "Hf", "N", "N", "Hf", "Br", "Br", "Hf", "N", "N", "Hf", "Br", "Br", "Hf", "N", "N", "Hf", "Br"], "cell": [[6.294713, 0.0, 0.0], [-3.147358, 5.451382, 0.0], [0.0, 0.0, 27.106218]], "positions": [[-0.000581, 1.817339, 7.000638], [-0.000764, 0.000334, 8.56499], [-0.00328, 1.816957, 10.133829], [-1.573343, 4.543439, 7.0], [-1.574376, 2.726383, 8.566282], [-1.572472, 4.546914, 10.1264], [3.147517, 1.817346, 7.001013], [3.148884, 0.000912, 8.565624], [3.148469, 1.817393, 10.137785], [1.573776, 4.541626, 7.000278], [1.573524, 2.723646, 8.566918], [1.574461, 4.53877, 10.12985], [1.359317, 1.987253, 20.106164], [3.457247, 1.987054, 18.140419], [2.408134, 0.169716, 17.717193], [3.456632, 1.986648, 16.000231], [2.408404, 0.170134, 15.576505], [1.360798, 1.988233, 13.606654], [-1.787986, 3.80446, 20.106218], [0.309977, 3.804161, 18.139911], [-0.739021, 1.987349, 17.717105], [0.310544, 3.80435, 15.99816], [-0.739819, 1.987125, 15.576041], [-1.789514, 3.798726, 13.613971], [4.506713, 0.170069, 20.10618], [0.309886, 0.17003, 18.139833], [2.408391, 3.804592, 17.71717], [0.310192, 0.17021, 15.997977], [2.408522, 3.803713, 15.576335], [4.505972, 0.174573, 13.609137]]}}, "notes_on_the_results": {"warnings": ["One barrier is too near zero for this method to settle the type of alignment."]}, "run_times": ["r²SCAN+rVV10 relaxation of a free sheet in VASP, on 10×10 k-points (3 atoms): 214 s on 16 vCPUs (AMD EPYC).", "r²SCAN and HSE06 bands of a free sheet in VASP, on 18×18 k-points, 2 runs (3 to 6 atoms): 207 to 1,938 s each on 16 vCPUs (AMD EPYC).", "r²SCAN bands of a free sheet with spin–orbit coupling in VASP, on 36×36 k-points, 2 runs (3 to 6 atoms): 238 to 774 s each on 16 vCPUs (AMD EPYC).", "r²SCAN+rVV10 relaxation of a free sheet in VASP, on 9×9 k-points (6 atoms): 407 s on 16 vCPUs (AMD EPYC).", "r²SCAN+rVV10 search for the stack's spacing in VASP, on 4×4 k-points (30 atoms): 1,377 s on 16 vCPUs (Intel Xeon).", "r²SCAN+rVV10 relaxation of the stack in VASP, on 4×4 k-points (30 atoms): 1,552 s on 16 vCPUs (AMD EPYC).", "r²SCAN+rVV10 energy and dipole of the stack in VASP, on 4×4 k-points (30 atoms): 594 s on 16 vCPUs (AMD EPYC).", "r²SCAN+rVV10 energy and dipole of the stack's lower sheet in VASP, on 4×4 k-points (12 atoms): 293 s on 16 vCPUs (AMD EPYC).", "r²SCAN+rVV10 energy and dipole of the stack's upper sheet in VASP, on 4×4 k-points (18 atoms): 326 s on 16 vCPUs (AMD EPYC)."]}